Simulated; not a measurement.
{"formula": "AgPdTeO6", "space_group": "P-31c", "property": "Bader charges", "method": {"name": "r²SCAN, with Bader's analysis of the density", "program": "our DFT code", "known_error": "In our tests on over 100 crystals, our DFT code's and VASP's mean charges of an element differed by 0.01 e in the median, and by about 0.3 e at most, in perchlorates, where our DFT code's match a calculation with all the electrons."}, "notes": ["A Bader charge is not an oxidation state: in a salt it's usually smaller, and in an alloy it also counts how the atoms share the space.", "Our own script averages the atoms' charges, and gives any maximum of the density on a bond between two like atoms of a non-metal or metalloid to those atoms.", "Electrons between the atoms, as in an electride, count as an atom's unless the density has a maximum there.", "The values leave out spin–orbit coupling.", "The remaining notes are on the crystal's structure and ground state.", "Without a U, r²SCAN can turn an insulating oxide or halide with moments into a metal.", "r²SCAN can give a metal moments that are too large, or that the real one lacks, and can choose the wrong order."], "caution": "The crystal's structure or ground state is in some doubt; see the notes after the results.", "structure": {"cell": {"a": 5.173, "c": 9.505}, "sites": [["Ag", "2b", 0, 0, 0], ["Pd", "2c", "1/3", "2/3", 0.25], ["Te", "2d", "2/3", "1/3", 0.25], ["O", "12i", 0.0071, 0.3672, 0.6372]], "relaxed_in": "r²SCAN", "starting_structure": "a calculated one from the Alexandria database"}, "values": {"mean_charges_e": {"Ag": 1.15, "Pd": 1.53, "Te": 3.33, "O": -1.0}, "mean_basin_volumes_Å3": {"Ag": 15.1, "Pd": 10.9, "Te": 8.9, "O": 12.5}}, "ground_state": {"method": "r²SCAN", "program": "our DFT code", "energy_above_hull_meV_per_atom": 4, "magnetic_order": "ferromagnetic"}, "notes_on_the_results": {"notes": ["The remaining notes are on the crystal's structure and ground state.", "The Ag ions lie on a symmetry axis and, by a rough count from the net moment, may have their d level partly filled. Uniform strains that split it led to no clearly lower state, but no run started from a Jahn–Teller distortion that alternates from ion to ion. So r²SCAN could have missed a gap that needs such a distortion, or an order of the orbitals or charges."]}, "run_times": {"this_property": ["Our DFT code, r²SCAN single point with Bader charges (18 atoms, 768 k-points, spin-polarised): 53 s on 16 vCPUs (AMD EPYC)."]}}